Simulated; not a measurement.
{"formula": "RbC4N5", "space_group": "P2_1/c", "property": "lattice thermal conductivity", "of": {"temperature_K": 300}, "method": {"name": "the phonons' Boltzmann equation with three-phonon, four-phonon and isotope scattering, and wave-like tunnelling between branches, on forces from r²SCAN", "program": "The DFT code, phono3py 4.13 and FourPhonon 1.3, with our own scripts for the force constants", "known_error": "In our tests near 300 K, some in PBEsol, crystals that were too anharmonic for this method or had imaginary modes came out at 0.3 to 4 times the measured value."}, "notes": ["An element's sites are numbered in the order in which the structure lists them.", "Wavevectors q are in the reciprocal axes of the conventional cell.", "The remaining notes are on the crystal's structure and ground state.", "The gap in r²SCAN is typically 20 to 30% too narrow, by our tests."], "caution": "Some of these results are doubtful; see the notes after them.", "values": {"conductivity_W_per_m_K": null}, "structure": {"cell": {"a": 9.424, "b": 10.64, "c": 7.069, "beta": 102.88}, "sites": [["Rb", "4e", 0.1806, 0.1486, 0.4316], ["C", "4e", 0.1922, 0.5445, 0.4852], ["C", "4e", 0.1938, 0.6764, 0.4755], ["C", "4e", 0.3075, 0.7396, 0.0478], ["C", "4e", 0.4516, 0.7367, 0.6467], ["N", "4e", 0.0765, 0.7458, 0.3923], ["N", "4e", 0.1169, 0.6346, 0.9139], ["N", "4e", 0.192, 0.064, 0.9955], ["N", "4e", 0.2548, 0.6224, 0.0066], ["N", "4e", 0.4297, 0.2182, 0.7711]], "relaxed_in": "r²SCAN", "starting_structure": "a measured one from the Crystallography Open Database"}, "ground_state": {"method": "r²SCAN", "program": "dft", "energy_above_hull_meV_per_atom": 294, "magnetic_order": "none"}, "notes_on_the_results": {"notes": ["The conductivity isn't settled, since the calculation gives its phonons a mean width of 29.2% of their frequencies, counting none as over 100%, which is too wide for the method, whose limit is 8%. That width may be the method's error, since the crystal has stiff bonds, with phonons up to 2300 cm⁻¹, and where such bonds swing, as in a molecular ion, this method can overstate four-phonon scattering. Without four-phonon scattering, whose calculated rates are unsure once they are so high, the mean width would be 4.3%. The fitted force constants give no imaginary phonon.", "The solution itself came to 0.83 W/(m K), as a mean over directions. That and the figures below may be far off, and count as no values. In our tests, crystals that were too anharmonic mostly came out at 0.4 to 0.9 times their measured conductivities, but CuI at 4 times. The force constants were fitted to the forces in 70 randomly displaced supercells, with Born charges found by perturbation theory with r²SCAN.", "By direction, the solution came to 0.93 W/(m K) along a, 1.16 along b and 0.25 along c, and its principal values are 0.17, 1.16 and 1.17. The lowest lies 17° from c.", "The heat capacity is 1.40 MJ/(m³ K). In displacements as large as classical thermal motion's, the cubic forces are 14% of the harmonic ones. The strongest bonds set that figure, which says little of a loosely held atom. Over all the modes, most of which carry little heat, the phonons' widths are on average 29.2% of their frequencies, and would be 4.3% without four-phonon scattering. Four-phonon collisions make 46% of the scattering of those that carry the heat.", "Half of the heat is carried by phonons below 27 cm⁻¹, and nine tenths below 66, in a spectrum that reaches 2300 and whose widest gap runs from 1502 to 2289. Half is carried by free paths of over 4.4 nm, in modes that hold 0.60% of the heat capacity. Half is carried by phonons that are faster than 1.6 km/s, and half by those that live longer than 1.9 ps. These medians follow whichever modes still carry the heat, so more scattering can raise them. Those figures are of the mean over directions. In the worst one, half of the heat is carried by modes that hold 0.31% of the heat capacity, and the carriers' velocities have a median component that way of 0.93 km/s, and their lifetimes a median of 3.5 ps. In the best, those are 0.21%, 1.6 km/s and 3.4 ps.", "By frequency, 36% of the heat is carried below 20 cm⁻¹, and from there, in steps of 10 cm⁻¹, the shares are 18, 21, 8, 5, 4, 2 and 2%, with 5% above 90. By branch, counted from the lowest at each wavevector, the first 6 carry 18, 33, 23, 5, 2 and 1%, and the other 114 together 17%.", "These are the 8 modes with the largest shares of the heat on this mesh of 175 wavevectors, each with its number of equivalent wavevectors, its frequency, speed and lifetime, and their joint share: branch 3 at q = (0, 0, 1/7), ×2, 19 cm⁻¹, 3.7 km/s, 5.3 ps, 5.5%; branch 2 at q = (1/5, 0, 0), ×2, 12 cm⁻¹, 1.6 km/s, 24 ps, 5.1%; branch 2 at q = (0, 1/5, 1/7), ×4, 19 cm⁻¹, 3.0 km/s, 3.8 ps, 4.3%; branch 3 at q = (0, 1/5, 1/7), ×4, 32 cm⁻¹, 3.6 km/s, 1.9 ps, 3.0%; branch 3 at q = (1/5, 0, 0), ×2, 30 cm⁻¹, 4.0 km/s, 2.3 ps, 2.9%; branch 2 at q = (1/5, 0, −1/7), ×2, 13 cm⁻¹, 2.0 km/s, 8.4 ps, 2.5%; branch 2 at q = (1/5, 1/5, 0), ×4, 26 cm⁻¹, 2.7 km/s, 2.2 ps, 2.0%; branch 2 at q = (1/5, 1/5, −1/7), ×4, 21 cm⁻¹, 2.0 km/s, 4.0 ps, 1.9%. The modes nearest Γ also stand for the longer waves that the mesh misses, so their shares, and those of the lowest frequencies, depend on the mesh. The four-phonon rates are sampled at random, so the lifetime and share of a mode that is scattered mostly that way can be far off.", "It would be 26% higher without four-phonon scattering, the same with one isotope of each element, and the same by relaxation times, which treat every collision as resisting the flow. Tunnelling between modes gives 79% of it, or 0.66 W/(m K), which is left out of the shares of the heat above. Our own correction for the longest sound waves, which phono3py's mesh samples poorly, gives 4% of the conductivity. In grains of 100 nm, whose walls scatter every phonon, it is 0.82 W/(m K), or 99% as much. That includes 0.66 W/(m K) of tunnelling, which was calculated again with the walls' scattering added to the modes' widths. Of the heat in those grains, tunnelling aside, half is carried below 30 cm⁻¹ and nine tenths below 69, and the lowest three branches carry 72%. With tunnelling, the conductivity within such a grain is 0.90 W/(m K) along a, 1.15 along b and 0.24 along c. Tunnelling isn't calculated again for the mean values without four-phonon scattering and with one isotope of each element, but is held at 0.66 W/(m K).", "By the fitted force constants, the lowest optical mode at Γ is 38 cm⁻¹, with 55% of its kinetic energy on Rb, 28% on N and 17% on C; and the lowest mode of the waves that double the cell, at q = (1/2, 0, 0), is 22 cm⁻¹, moving the atoms mostly along c, with 55% of its kinetic energy on Rb, 33% on N (12% on N1) and 11% on C. Under 40 cm⁻¹ the fit can be off by tens of cm⁻¹, and can hide a weak instability. A mode can be low because its atoms are heavy, so these shares needn't show which atom is held most loosely.", "At 300 K its phonons are strongly damped. Heat then also shifts their frequencies, which is left out, and can change the value by a third or more. The widths and the four-phonon share may be too high, and the conductivity too low, since the crystal has stiff bonds, with phonons up to 2300 cm⁻¹, and where such bonds swing, as in a molecular ion, this method can overstate four-phonon scattering.", "A separate calculation of its harmonic spectrum, by frozen waves, found no imaginary mode at its own wavevectors."]}, "run_times": {"this_property": ["Drawing of randomly displaced supercells: 6 s on 4 vCPUs (AMD EPYC).", "r²SCAN single point, 74 runs: from 6 s (160 atoms, 1 k-point) to 64 s (200 atoms, 4 k-points) on 16 vCPUs, summing to 27 min.", "r²SCAN DFPT permittivity and Born charges with their ground state (40 atoms, 20 k-points, further k-points of its own for the field's response): 58 s on 16 vCPUs (Intel Xeon).", "phono3py and FourPhonon, phonon Boltzmann transport with three-phonon scattering and randomly sampled four-phonon processes, after a fit of force constants to given forces (40 atoms, 175 three-phonon q-points): 18 min on 16 vCPUs (AMD EPYC).", "Together these used 12 vCPU-hours."]}}